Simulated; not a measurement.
{"formula": "Ba2Ag3Ge", "space_group": "Pmm2", "property": "electric field gradients and quadrupole couplings", "method": {"name": "r²SCAN", "program": "our DFT code", "known_error": "In our tests on 74 crystals, 83 quadrupole couplings of various elements lay typically 10% from the measured ones, and within 25% four times in five, though small ones can be far off."}, "notes": ["The gradients are for atoms at rest. Vzz is the tensor's principal value of largest size. A coupling is the size of eQVzz/h, for the isotope's tabulated quadrupole moment Q (Stone, IAEA, INDC(NDS)-0833, 2021). A site's number counts its element's sites in the structure's order."], "caution": "Some of these results are doubtful; see the notes after them.", "structure": {"cell": {"a": 4.643, "b": 4.729, "c": 8.072}, "sites": [["Ba", "1a", 0, 0, 0], ["Ba", "1b", 0, 0.5, 0.4852], ["Ag", "1c", 0.5, 0, 0.3088], ["Ag", "1c", 0.5, 0, 0.6578], ["Ag", "1d", 0.5, 0.5, 0.8443], ["Ge", "1d", 0.5, 0.5, 0.1741]], "relaxed_in": "r²SCAN", "starting_structure": "a calculated one from the Alexandria database"}, "values": {"sites": {"Ba1": {"Vzz_1e21_V_per_m2": 5.94, "asymmetry": 0.37, "Vzz_axis": "along c", "isotope": "137Ba", "quadrupole_coupling_size_MHz": 33.9, "highest_NQR_line_MHz": 17.3}, "Ba2": {"Vzz_1e21_V_per_m2": 8.73, "asymmetry": 0.73, "Vzz_axis": "along b", "isotope": "137Ba", "quadrupole_coupling_size_MHz": 49.8, "highest_NQR_line_MHz": 27.1}, "Ag1": {"Vzz_1e21_V_per_m2": -17.3, "asymmetry": 0.66}, "Ag2": {"Vzz_1e21_V_per_m2": 11.0, "asymmetry": 0.49}, "Ag3": {"Vzz_1e21_V_per_m2": -12.6, "asymmetry": 0.93}, "Ge": {"Vzz_1e21_V_per_m2": 3.63, "asymmetry": 0.21, "isotope": "73Ge", "quadrupole_coupling_size_MHz": 17.2, "highest_NQR_line_MHz": 2.86}}}, "ground_state": {"method": "r²SCAN", "program": "our DFT code", "energy_above_hull_meV_per_atom": 55, "magnetic_order": "none"}, "repeats": [{"of": "a calculation of field gradients", "report": ["Electric field gradients at Ba, by VASP in r²SCAN, for the crystal at rest. Vzz is the tensor's principal value of largest size, in 10²¹ V/m², and η its asymmetry. C_Q is the size of eQVzz/h, for ¹³⁷Ba, which has spin 3/2 and Q = +236 mb. Every atom is held where it was in our DFT code's calculation of the field gradients.", "Ba1: Vzz = +5.76 along c and η = 0.37, so ¹³⁷Ba has C_Q = 32.9 MHz and its NQR line at 16.8 MHz.", "Ba2: Vzz = +8.40 along b and η = 0.75, so ¹³⁷Ba has C_Q = 48.0 MHz and its NQR line at 26.1 MHz.", "Of these sites Ba2 counts, since its gradient is the largest.", "Vzz at other sites: Ag1 −17.2, Ag2 +10.8, Ag3 −12.5 (with η = 0.93, so of unsure sign), Ge +3.50.", "In our tests in r²SCAN, gradients of over 10²¹ V/m² differed between the two codes by 2.5% in the median, and by 14% or more at one site in ten.", "The number of sites follows from the structure, which the repeat holds, so it isn't checked."]}], "notes_on_the_results": {"notes": ["At Ag1, Ag2, Ag3 and Ge, a coarser mesh of k-points may change the gradient by up to a quarter, or by 0.04 × 10²¹ V/m² where it is small.", "Where the asymmetry is near 1, Vzz's sign and axis say little."]}, "run_times": {"this_property": ["Our DFT code, r²SCAN single point with electric field gradients, 2 runs (6 atoms): 16 s (1,080 k-points) and 30 s (2,184 k-points) on 16 vCPUs (AMD EPYC)."]}}